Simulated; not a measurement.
{"formula": "CuFeRh4Se8", "space_group": "F-43m", "property": "band gap and magnetic moments under pressure", "method": {"name": "r²SCAN, from cells of slightly less and more volume with the shape and atoms relaxed, at 0 K", "program": "dft", "known_error": "In our tests of r²SCAN on nine mostly stiff crystals without moments, the gap's dE/d ln V was on average 1.0 eV from the measured one and its dE/dP 7 meV per GPa, though a soft crystal's error per GPa can be many times that, and those tests say nothing of a magnet's slopes."}, "notes": ["The remaining notes are on the crystal's structure and ground state.", "r²SCAN's large moments can open a gap in a chalcogenide or pnictide of Fe, Co or Ni that is really a metal, as FeSe is, though a real gap may also be over twice as wide.", "r²SCAN can choose the wrong magnetic order, or give one to a crystal that really has none."], "caution": "Some of these results are doubtful; see the notes after them.", "values": {"gap_slope_with_pressure_meV_per_GPa": null, "gap_slope_with_log_volume_eV": null, "least_direct_gap_slope_with_log_volume_eV": 1.2, "log_moment_slope_with_log_volume": 0.36, "hydrostatic_bulk_modulus_GPa": 95.5}, "structure": {"cell": {"a": 10.351}, "sites": [["Cu", "4a", 0, 0, 0], ["Fe", "4c", 0.25, 0.25, 0.25], ["Rh", "16e", 0.6264, 0.6264, 0.6264], ["Se", "16e", 0.3837, 0.3837, 0.3837], ["Se", "16e", 0.8646, 0.8646, 0.8646]], "relaxed_in": "r²SCAN", "starting_structure": "a calculated one from the Materials Project"}, "ground_state": {"method": "r²SCAN", "program": "dft", "energy_above_hull_meV_per_atom": 0, "band_gap_eV": 0.49, "magnetic_order": "antiferromagnetic"}, "notes_on_the_results": {"notes": ["With 2% less and more volume (steps of 0.02 in ln V), and the shape and atoms relaxed, in the same magnetic order, the pressure changes by +2.00 and −1.82 GPa, which is a bulk modulus of 95.5 GPa.", "The r²SCAN gap changes by −19 meV when squeezed and by +2 meV when stretched. Those make no single slope. The squeezed side alone gives a dE/d ln V of 0.94 eV and the stretched side 0.10, and neither counts as a result.", "The least direct gap changes by −25 meV when squeezed and by +23 meV when stretched, so its dE/d ln V is 1.20 eV and its dE/dP is −12.6 meV per GPa.", "The integral of the spin density's size, which is 0.31 μB per atom, changes by −0.77% when squeezed and by +0.67% when stretched, so d ln m/d ln V is 0.36."]}, "run_times": {"this_property": ["r²SCAN relaxation in a fixed cell, 5 runs (28 atoms, 108 k-points, spin-polarised): from 35 s (1 step) to 96 s (3 steps) on 16 vCPUs, summing to 5.4 min.", "r²SCAN single point with band energies, 3 runs (28 atoms, 108 k-points, spin-polarised): from 29 s to 39 s (both of those: bands at 11 k-points) on 16 vCPUs (AMD EPYC), summing to 1.7 min.", "Together these used 1.9 vCPU-hours."]}}